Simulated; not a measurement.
{"formula": "V2CAs", "space_group": "P6_3/mmc", "property": "the elastic constants, and the bulk, shear and Young's moduli, in a hybrid", "method": {"name": "small strains in a hybrid, starting from the crystal as relaxed in HSEsol", "program": "dft", "run_in": "HSEsol", "as_run": ["The DFT code strained the relaxed crystal in HSEsol. Its stresses are corrected for a coarse k-mesh by runs of r²SCAN. r²SCAN has next to no gap there, so a second coarse mesh checks that correction."], "in_general": "The crystal is strained slightly along each independent direction, in the hybrid that relaxed it and its own magnetic order. Each cell's atoms are relaxed on a coarse k-mesh, and r²SCAN's change of stress on a fine one corrects for that, except in a magnetic or correlated insulator, or where a strain nearly closes r²SCAN's gap. The moduli are Hill's means at 0 K. The DFT code relaxes the crystal and each strained cell's atoms, and gives the stresses. Our own scripts combine them and fit the constants.", "caveats": ["Those differ slightly, which adds to the error of any difference between the runs, and can by itself fail a check."]}, "values": {"bulk_modulus_in_GPa": 248, "shear_modulus_in_GPa": 154, "Young's_modulus_in_GPa": 384}, "structure": {"cell": {"a": 3.061, "c": 11.071}, "sites": [["V", "4f", "1/3", "2/3", 0.592], ["C", "2a", 0, 0, 0], ["As", "2c", "1/3", "2/3", 0.25]], "relaxed_in": "HSEsol", "starting_structure": "a calculated one from the Materials Project"}, "notes_on_the_results": {"notes": ["The DFT code strained the relaxed crystal in HSEsol. Its stresses are corrected for a coarse k-mesh by runs of r²SCAN. r²SCAN has next to no gap there, so a second coarse mesh checks that correction.", "Elastic constants in GPa (atoms relaxed under strains of about 2%, x along a and y in the plane of a and b): C₁₁ = 410, C₁₂ = 143, C₁₃ = 177, C₃₃ = 421, C₄₄ = 207.", "A polycrystal, by Hill's mean: bulk modulus 248 GPa, shear modulus 154 GPa, Young's modulus 384 GPa, Poisson's ratio 0.24.", "With 243 k-points on the coarse mesh in place of 192, the bulk and shear moduli are 248 and 154 GPa, and single strains' stiffnesses move by up to 1%.", "Held at HSEsol's lattice and not its own, and with its atoms relaxed, r²SCAN gives a bulk modulus of 264 GPa and a shear modulus of 149 GPa."], "on_the_method": {"caveats": ["With 243 k-points on the coarse mesh in place of 192, the bulk and shear moduli are 248 and 154 GPa, and single strains' stiffnesses move by up to 1%."]}}, "run_times": {"this_calculation": ["r²SCAN relaxation in a fixed cell for the elastic constants, 5 runs (8 atoms, 2,904 k-points): from 14 s (3 steps) to 2.1 min (4 steps) on 16 vCPUs (AMD EPYC), summing to 4.2 min.", "HSEsol relaxation in a fixed cell for the elastic constants, 4 runs (8 atoms, 192 k-points): from 73 s to 3.4 min (both of those: 4 steps) on 16 vCPUs, summing to 10 min.", "r²SCAN single point for the elastic constants, 8 runs (8 atoms): from 4 s (192 k-points) to 10 s (243 k-points) on 4 vCPUs (AMD EPYC), summing to 58 s.", "r²SCAN single point for the elastic constants, 2 runs (8 atoms, 2,904 k-points): 15 to 17 s each on 4 vCPUs (AMD EPYC).", "r²SCAN single point for the elastic constants, 2 runs (8 atoms, 2,904 k-points): 13 to 34 s each on 16 vCPUs.", "HSEsol single point for the elastic constants, 4 runs (8 atoms, 243 k-points): 22 to 57 s each on 16 vCPUs (AMD EPYC), summing to 3.0 min.", "Together these used 5.0 vCPU-hours."]}}